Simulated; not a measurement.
{"formula": "BaZn2As2", "space_group": "I4/mmm", "property": "optical response and colour of a metal", "method": {"name": "r²SCAN", "program": "dft", "known_error": "In our tests on 21 metals, its reflectance near 633 nm missed the measured one by 4 percentage points in the median, but by 19 to 28 in copper, TiN and AuAl₂, and in an earlier test by 38 in VN."}, "notes": ["The spectrum is that of independent particles, without local fields or spin–orbit coupling. The free electrons' damping isn't calculated, but taken as 0.1 eV. The transitions between bands are smeared by 0.1 eV, and their lifetimes, which would smooth peaks and dips, are left out.", "A reflectance is a flat surface's at normal incidence, and the colour is that of its mirror reflection in daylight. They and ε are means over polarisations. The film is free-standing and has that mean ε, and the sunlight is AM1.5G. The sphere is far smaller than the wavelength, and a value for a range is a mean over photon energy.", "The remaining notes are on the crystal's structure and ground state.", "A real form can lie above another if it is made at high pressure or temperature. DFT can also misrank two forms, as r²SCAN puts rutile above anatase, and hcp Co above bcc."], "caution": "Some of these results are doubtful; see the notes after them.", "structure": {"cell": {"a": 4.113, "c": 13.636}, "sites": [["Ba", "2a", 0, 0, 0], ["Zn", "4d", 0, 0.5, 0.25], ["As", "4e", 0, 0, 0.3617]], "relaxed_in": "r²SCAN", "starting_structure": "a calculated one from the Materials Project"}, "values": {"unscreened_plasma_energy_of_free_electrons_eV": null, "polarisation_of_plasmon_and_onset": "none, as they are those of the mean ε", "lowest_plasmon_eV": null, "interband_onset_eV": 0.62, "reflectance_percent": {"450 nm": 45, "550 nm": 40, "633 nm": 37, "650 nm": 36}, "permittivity_at_633_nm": {"ε1": 17, "ε2": 2.0}, "interband_ε2": {"0.5 eV": 0.19, "0.75 eV": 1.8, "1 eV": 1.7, "1.25 eV": 1.4, "1.5 eV": 1.3, "2 eV": 2.2, "3 eV": 14, "5 eV": 12}, "colour_CIELAB": {"L*": 70, "a*": -1, "b*": -5, "C*": 5}, "sunlight_absorbed_by_an_opaque_piece_percent": 63, "daylight_through_a_10_nm_film_percent": 40, "width_of_hyperbolic_range_eV": 0.0, "absorption_of_a_small_sphere_in_water_um2_per_um3": {"400 to 700 nm": 4.2, "700 to 1350 nm": 0.73}, "mean_interband_ε2_from_800_to_2500_nm": 1.4}, "measured": ["The measured band gap is 0.23 eV, from 190 to 310 K, from the intrinsic electrical conductivity, on a polycrystal, taken here to be of the form with space group I4/mmm (Xiao et al., arXiv:1502.03522, 2015).", "A measured gap includes the effects of vibrations and of spin–orbit coupling, which usually narrow it, and an optical one is lower again by the exciton's binding. Where the gap is indirect, a value that isn't said to be direct or indirect may be the lowest direct gap."], "ground_state": {"method": "r²SCAN", "program": "dft", "energy_above_hull_meV_per_atom": 28, "magnetic_order": "none"}, "notes_on_the_results": {"notes": ["A gap has been measured in this crystal, though the bands that are used here have none. So it may really be no metal, and the results hold only for the calculated state.", "In this method it is a semimetal, whose few free carriers depend on how the Fermi level is smeared. Their plasma energy comes out about 0.2 eV (0.2 across c and 0.3 along c), which is too rough to count as a value, and the plasmon gets none either.", "Up to 8 eV, the mean ε₂ of the transitions between bands has local peaks of 1.9 at 0.9 eV and 23 at 3.8 eV. It first reaches 1 at 0.62 eV.", "At 633 nm, depending on the polarisation, it reflects 35% across c and 40% along c, a contrast of 5 points.", "The absorption of a small sphere of it in water has no strong, clear peak between 0.5 and 5 eV, but rises to 44 μm² per μm³ by 5 eV. The sphere's plasmon needs ε₁ near −3.5 and a small ε₂.", "From 4.37 eV to 4.78 eV, ε₁ is negative for one polarisation and positive for another, and that is the widest of several such stretches. But to count as hyperbolic it has to be larger in size than ε₂ in both, and no such range is 0.05 eV wide. Within that stretch it comes nearest at 4.71 eV, where ε is −3.2 + 15i across c and 3.2 + 16i along c.", "The remaining notes are on the crystal's structure and ground state.", "The crystal lies 28 meV per atom above another structure of this formula, a measured one (COD 7221354) in space group Pnma.", "The ground state's bands, in r²SCAN, touch or overlap only slightly, and that functional can close a real gap."]}, "run_times": {"this_property": ["r²SCAN single point with independent-particle optics (5 atoms, 512 k-points, 38 empty bands): 4.1 min on 4 vCPUs (AMD EPYC)."]}}